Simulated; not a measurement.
{"formula": "Ca3Al2Sb4", "space_group": "C2/c", "property": "refractive index and optical absorption", "method": {"name": "r²SCAN+rVV10 by independent particles, moved to HSE06's gap, without excitons, local fields, phonons or spin–orbit coupling", "program": "dft", "known_error": "In our tests on 54 crystals with direct gaps over 1.2 eV, it missed the refractive index measured below the gap by 3% on average, while Abbe numbers were about a quarter too high, and absorption near the edge was often only half the measured."}, "notes": ["If p, d or f levels of Sb form a band edge, spin–orbit coupling mixes them, which can brighten a weak or forbidden transition, though not one that parity forbids, and can shrink the spread between polarisations.", "Coordinates of k are in the reciprocal axes of the conventional cell.", "The remaining notes are on the crystal's structure and ground state.", "Without spin–orbit coupling, a narrow gap in r²SCAN+rVV10 of a compound of Sb, Te, Hg or Tl can be too wide as well as too narrow."], "caution": "Some of these results are doubtful; see the notes after them.", "structure": {"cell": {"a": 13.874, "b": 10.863, "c": 7.015, "beta": 92.21}, "sites": [["Ca", "4e", 0, 0.1027, 0.25], ["Ca", "8f", 0.1226, 0.3751, 0.9868], ["Al", "8f", 0.2047, 0.124, 0.5876], ["Sb", "8f", 0.1086, 0.3315, 0.4805], ["Sb", "8f", 0.1517, 0.0915, 0.9411]], "relaxed_in": "r²SCAN+rVV10", "starting_structure": "a guess, made by putting other elements into another crystal's structure, and relaxing or resizing it with learned potentials"}, "values": {"refractive_index_at_long_wavelengths": 3.24, "electronic_permittivity": 10.5, "refractive_index_at_589_nm": 4.17, "refractive_index_at_589_nm_by_polarisation": {"at 34° from a": 3.93, "at 32° from c": 4.25, "along b": 4.32}, "birefringence_at_long_wavelengths": 0.238, "birefringence_at_589_nm": 0.39, "abbe_number": null, "onset_of_direct_absorption_at_1_per_μm_eV": 1.74, "onset_above_band_gap_eV": 0.84, "onset_of_direct_absorption_at_10_per_μm_eV": 2.21, "direct_absorption_at_589_nm_per_μm": 8.5, "efficiency_of_an_ideal_solar_cell_0.5_μm_thick_by_direct_absorption_percent": 14.1}, "ground_state": {"method": "r²SCAN+rVV10", "program": "dft", "energy_above_hull_meV_per_atom": 18, "magnetic_order": "none"}, "notes_on_the_results": {"notes": ["Every transition is moved up by 0.20 eV, which makes the least direct gap 1.02 eV, as in HSE06. The band gap in HSE06 is 0.91 eV, and without phonons nothing is absorbed between the two.", "The transition across r²SCAN+rVV10's least direct gap, at a point near k = (0.14, 0, −0.01), is weak: its Kane energy 2|p|²/m is 0.09 eV, as a mean over polarisations. The first transition at that point whose mean Kane energy is 1 eV or more lies 1.34 eV higher.", "Direct absorption that is under 1 per μm, but can still matter in a thick piece, begins at the least direct gap of 1.02 eV.", "Some polarisation reaches 1 per μm at 1.68 eV, and at 1.96 eV all of them do, a spread of 0.28 eV. The first polarisation lies along b and the last at 34° from c, 90° apart.", "Up to 8 eV, the mean ε₂, smoothed by 0.1 eV, has a peak of 18 at 3.8 eV.", "Light of 589 nm lies above the direct gap, so the index there is the real part of a complex one, which we haven't tested and which can change fast with the wavelength. The mean index rises by 0.6139 from 656 to 486 nm, for an Abbe number of 5.2, which doesn't count, since the crystal absorbs at or near those wavelengths.", "Sunlight (AM1.5G) offers 52.1 mA/cm² above the band gap of 0.91 eV, of which a film 500 nm thick on a mirror, with no reflection at its front, absorbs 25.5 by direct transitions. With only the radiative loss of a perfect absorber with that gap, a film's efficiency would be 14.1%.", "Spin–orbit coupling, which is left out, narrows the least direct gap by 0.09 eV, and may move the onsets by as much.", "The onsets share the error of HSE06's gap. In our tests on 27 semiconductors to which it gave under 1 eV, HSE06 missed the measured gap by 0.2 eV on average.", "The remaining notes are on the crystal's structure and ground state.", "Another structure of this formula, one from Alexandria in space group Pnnm, lies 14 meV per atom below the crystal."]}, "run_times": {"this_property": ["HSE06 single point with band energies (18 atoms, 36 k-points, bands at 8 k-points): 33 s on 32 vCPUs (AMD EPYC).", "r²SCAN+rVV10 single point with independent-particle optics (18 atoms, 72 k-points, 36-point k-mesh for the optics, 219 bands, k·p interpolation between the k-points): 55 s on 16 vCPUs (AMD EPYC).", "r²SCAN+rVV10 single point with independent-particle optics (18 atoms, 72 k-points, 1 k-point for the optics, 59 empty bands): 25 s on 16 vCPUs (AMD EPYC).", "Together these used 39 vCPU-minutes."]}}